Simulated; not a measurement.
{"formula": "Ag4GeTe3", "space_group": "Cc", "property": "effective masses", "method": {"name": "r²SCAN+rVV10 without spin–orbit coupling or phonons, as the bare bands' conductivity masses, averaged over each edge's carriers at 300 K", "program": "The DFT code and BoltzTraP2 26.3.1", "known_error": "In our tests against HSE06 with spin–orbit coupling, r²SCAN's mean masses were 8% off for the electrons of 12 semiconductors and 13% off for the holes of nine, which were mostly too light."}, "notes": ["A carrier's mass is the harmonic mean over directions.", "The distance to the next band is the least at one k-point, among the states within 0.1 eV of the edge.", "Spin–orbit coupling on its heavy atoms can change the masses markedly.", "Coordinates of k are in the reciprocal axes of the conventional cell.", "The remaining notes are on the crystal's structure and ground state.", "r²SCAN+rVV10 puts Cu's and Ag's filled d levels too high, so such a compound's gap is typically 0.6 to 1.1 eV too narrow, and can close."], "caution": "The crystal's structure or ground state is in some doubt; see the notes after the results.", "structure": {"cell": {"a": 12.791, "b": 7.196, "c": 8.959, "beta": 93.87}, "sites": [["Ag", "4a", 0, 0.1418, 0], ["Ag", "4a", -0.0002, 0.3263, 0.4339], ["Ag", "4a", 0.1186, 0.3488, 0.7925], ["Ag", "4a", 0.4102, 0.3475, 0.185], ["Ge", "4a", 0.2928, 0.2224, 0.4014], ["Te", "4a", 0.1002, 0.0463, 0.284], ["Te", "4a", 0.2215, 0.5061, 0.5564], ["Te", "4a", 0.3996, 0.0512, 0.6273]], "relaxed_in": "r²SCAN+rVV10", "starting_structure": "a calculated one from the Alexandria database"}, "values": {"electron_mass_mₑ": 0.69, "electron_masses_by_direction_mₑ": {"at 3° from the normal to the bc plane": 0.38, "at 3° from c": 0.98, "along b": 1.5}, "electron_density_of_states_mass_mₑ": 1.2, "effective_density_of_conduction_states_at_300_K_per_cm3": 3.3e+19, "conduction_bottom_at": "zone-boundary point k = (1, 0, 0)", "distance_to_the_next_conduction_band_eV": 0.05, "hole_mass_mₑ": 0.56, "hole_masses_by_direction_mₑ": {"along [101]": 0.39, "along b": 0.66, "at 20° from [10−1]": 0.78}, "hole_density_of_states_mass_mₑ": 1.1, "effective_density_of_valence_states_at_300_K_per_cm3": 2.9e+19, "valence_top_at": "Γ", "distance_to_the_next_valence_band_eV": 0.09}, "ground_state": {"method": "r²SCAN+rVV10", "program": "dft", "energy_above_hull_meV_per_atom": 88, "magnetic_order": "none"}, "notes_on_the_results": {"notes": ["The remaining notes are on the crystal's structure and ground state.", "The ground state's band edges weren't searched for again with spin–orbit coupling, so its gap with that may be too wide."]}, "run_times": {"this_property": ["r²SCAN+rVV10 single point with band energies, 6 runs (16 atoms, 64 k-points): from 24 s (bands at 46 k-points) to 1.7 min (bands at 320 k-points) on 16 vCPUs (AMD EPYC), summing to 7.8 min.", "BoltzTraP2, band interpolation and Boltzmann transport (16 atoms, 4 bands, 828 irreducible k-points): 29 s on 4 vCPUs (AMD EPYC).", "Together these used 2.1 vCPU-hours."]}}